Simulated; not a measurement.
{"formula": "LaBi7Ti6O24", "space_group": "P1", "property": "spin–orbit splittings at the band edges", "method": {"name": "r²SCAN with spin–orbit coupling", "program": "dft", "known_error": "In our tests on 11 semiconductors with no atom heavier than tellurium, r²SCAN's split-off energies were typically 5% under the measured ones (in Carrier and Wei, arXiv:cond-mat/0403409), while its gaps are usually too narrow, and its spin splittings have had only one test against measurement (Sakano et al., arXiv:1205.3005)."}, "notes": ["The bands, and so the gap, were made self-consistent with spin–orbit coupling, with no atom moved.", "Coordinates of k are in the reciprocal axes of the conventional cell.", "The remaining notes are on the crystal's structure and ground state.", "With spin–orbit coupling a gap in r²SCAN is usually too narrow, so it needn't be nearer the real one than the gap without."], "caution": "The crystal's structure or ground state is in some doubt; see the notes after the results.", "structure": {"cell": {"a": 5.417, "b": 5.445, "c": 16.851, "alpha": 99.24, "beta": 89.93, "gamma": 90.15}, "sites": [["La", "1a", 0.0083, 0.0007, -0.0017], ["Bi", "1a", 0.0077, 0.8349, 0.7378], ["Bi", "1a", 0.025, 0.094, 0.2939], ["Bi", "1a", 0.4793, 0.5922, 0.2934], ["Bi", "1a", 0.5151, 0.4796, 0.0092], ["Bi", "1a", 0.4967, 0.3342, 0.7378], ["Bi", "1a", 0.5237, 0.1736, 0.4474], ["Bi", "1a", 0.9812, 0.6749, 0.447], ["Ti", "1a", 0.0063, 0.587, 0.1283], ["Ti", "1a", -0.0011, 0.3226, 0.6149], ["Ti", "1a", 0.501, 0.9481, 0.8731], ["Ti", "1a", 0.5021, 0.822, 0.6148], ["Ti", "1a", 0.503, 0.0757, 0.1291], ["Ti", "1a", 0.996, 0.4497, 0.8741], ["O", "1a", 0.0608, 0.4408, 0.7574], ["O", "1a", 0.0596, 0.6429, 0.2334], ["O", "1a", 0.2132, 0.6294, 0.6267], ["O", "1a", 0.2099, 0.2, 0.889], ["O", "1a", 0.2328, 0.3116, 0.0946], ["O", "1a", 0.2757, 0.7113, 0.8923], ["O", "1a", 0.2417, 0.4102, 0.3717], ["O", "1a", 0.2707, 0.8109, 0.0952], ["O", "1a", 0.2614, 0.9097, 0.3716], ["O", "1a", 0.2833, 0.128, 0.6276], ["O", "1a", 0.4359, 0.9337, 0.757], ["O", "1a", 0.4457, 0.1456, 0.2342], ["O", "1a", 0.5546, 0.7784, 0.5108], ["O", "1a", 0.5571, 0.0591, 0.9888], ["O", "1a", 0.7192, 0.37, 0.1164], ["O", "1a", 0.7323, 0.59, 0.65], ["O", "1a", 0.7064, 0.2611, 0.8577], ["O", "1a", 0.7912, 0.7663, 0.8622], ["O", "1a", 0.7417, 0.4103, 0.3713], ["O", "1a", 0.7624, 0.9103, 0.3715], ["O", "1a", 0.7641, 0.0916, 0.6506], ["O", "1a", 0.78, 0.8678, 0.1191], ["O", "1a", 0.9341, 0.5312, 0.9893], ["O", "1a", 0.9466, 0.2756, 0.5108]], "relaxed_in": "r²SCAN", "starting_structure": "a calculated one from the Materials Project"}, "values": {"r²SCAN_gap_without_the_coupling_eV": 2.83, "r²SCAN_gap_with_the_coupling_eV": 2.7, "valence_top_at": "near k = (0.42, −0.5, 0)", "conduction_bottom_at": "near k = (−0.03, 0.01, 0.23)", "valence_spin_splitting_meV": 9, "valence_spin_splitting_coefficient_α_eV_Å": 0.06, "conduction_spin_splitting_meV": 41, "conduction_spin_splitting_coefficient_α_eV_Å": 0.47}, "ground_state": {"method": "r²SCAN", "program": "dft", "energy_above_hull_meV_per_atom": 0, "magnetic_order": "none"}, "notes_on_the_results": {"notes": ["Without the coupling, neither edge is a threefold level that lies clear of the other bands, so no split-off energy is given.", "Spins at the valence edge: the band's two branches lie 9.3 meV apart. The edge lies 0.097 Å⁻¹ from the zone-boundary point k = (0.5, −0.5, 0), where time reversal makes them meet, and under 1 meV higher than the band there. Near that point they part by 2αk, with a linear coefficient α of 0.06 eV Å roughly along [3 1 0] and next to nothing across it. The spins keep mostly to one axis, roughly along [3 −1 −1]. Their component along it makes up 98% of their squared length, with each direction of k weighted by its splitting squared. Rashba's pattern makes up 38% of the spins' squared length, with the same weights.", "Spins at the conduction edge: the band's two branches lie 41 meV apart. The edge lies 0.096 Å⁻¹ from Γ, where time reversal makes them meet, and 12 meV lower than the band there. Near Γ they part by 2αk, with a linear coefficient α of 0.47 eV Å roughly along [1 0 0], 0.32 roughly along [0 1 0], and next to nothing at right angles to both. The edge's offset is partly in a direction with less splitting, and parts the levels only as 0.049 Å⁻¹ would at the largest α. The spins mix Rashba's pattern with Dresselhaus's. Their component along any one axis makes up at most 61% of their squared length, with each direction of k weighted by its splitting squared. Rashba's pattern makes up 56% of the spins' squared length, with the same weights.", "The remaining notes are on the crystal's structure and ground state.", "The ground state's band edges weren't searched for again with spin–orbit coupling, so its gap with that may be too wide.", "Without spin–orbit coupling, a wide gap in r²SCAN of an oxide of Bi is typically within about 10% of the measured edge of absorption."]}, "run_times": {"this_property": ["r²SCAN+SOC single point with band energies (38 atoms, 24 k-points, with a search for the band edges over many further k-points): 5.5 min on 16 vCPUs (AMD EPYC)."]}}